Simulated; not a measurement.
{"formula": "Na6CeO5", "space_group": "I4mm", "property": "spin–orbit splittings at the band edges", "method": {"name": "r²SCAN with spin–orbit coupling", "program": "dft", "known_error": "In our tests on 11 semiconductors with no atom heavier than tellurium, r²SCAN's split-off energies were typically 5% under the measured ones (in Carrier and Wei, arXiv:cond-mat/0403409), while its gaps are usually too narrow, and its spin splittings have had only one test against measurement (Sakano et al., arXiv:1205.3005)."}, "notes": ["The bands, and so the gap, were made self-consistent with spin–orbit coupling, with no atom moved.", "Coordinates of k are in the reciprocal axes of the conventional cell.", "The remaining notes are on the crystal's structure and ground state.", "The gap in r²SCAN is typically 20 to 30% too narrow, by our tests."], "structure": {"cell": {"a": 7.877, "c": 5.467}, "sites": [["Na", "4b", 0, 0.5, 0], ["Na", "8c", 0.198, 0.198, 0.0981], ["Ce", "2a", 0, 0, 0.6581], ["O", "2a", 0, 0, 0.253], ["O", "8d", 0.2731, 0, 0.7565]], "relaxed_in": "r²SCAN", "starting_structure": "a calculated one, made by putting other elements into a structure from the Materials Project or the Crystallography Open Database and relaxing it with the learned potential PET-OMat"}, "values": {"r²SCAN_gap_without_the_coupling_eV": 2.67, "r²SCAN_gap_with_the_coupling_eV": 2.54, "valence_top_at": "near k = (0, 0, 0.54)", "conduction_bottom_at": "near k = (0.42, 0.42, 0.5)", "valence_spin_splitting_meV": 0, "conduction_spin_splitting_meV": 1}, "ground_state": {"method": "r²SCAN", "program": "dft", "energy_above_hull_meV_per_atom": 5, "magnetic_order": "none"}, "notes_on_the_results": {"notes": ["Without the coupling, neither edge is a threefold level that lies clear of the other bands, so no split-off energy is given.", "Spins at the valence edge: the band's two branches lie within 1 meV of each other. The edge is a valley away from the k-points at which time reversal makes them meet, so it has no linear coefficient.", "Spins at the conduction edge: the band's two branches lie within 1 meV of each other. The edge is a valley away from the k-points at which time reversal makes them meet, so it has no linear coefficient."]}, "run_times": {"this_property": ["r²SCAN+SOC single point with band energies (12 atoms, 48 k-points, with a search for the band edges over many further k-points): 14 s on 16 vCPUs (AMD EPYC)."]}}